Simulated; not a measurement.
{"formula": "BaY2Te4", "space_group": "Pnma", "property": "point defect", "of": {"defect": "K on Ba's site"}, "method": {"name": "HSE06 supercell at one k-point, with the atoms held where r²SCAN+rVV10 left them after a search in PBEsol, and corrected for its size", "program": "VASP 6.6.1, with our DFT code for the band gap and the permittivities, and pydefect 0.10.1 for the correction"}, "notes": ["Charges from +1 to −1 were calculated, in a supercell of 84 atoms whose images lie 13.4 Å apart. There, at one mean-value k-point, away from Γ, VASP relaxed eight defect structures with PBEsol, and then, with r²SCAN+rVV10, the best at each charge that the defect held. A relaxation stops, often at its first step in the second functional, once it is predicted to gain under 4 meV more in the first or 8 meV in the second, and that gain is counted. One that runs out of steps may have up to 50 meV left. The size correction (after Kumagai and Oba) uses a static permittivity of 14.2 to 15.8 by axis.", "Only the nearest neighbours are listed, so longer bonds may be left out.", "A shallow level's depth isn't the hybrid's own, since the model takes its mass and permittivity from the study in r²SCAN.", "The remaining notes are on the crystal's structure and ground state.", "Without spin–orbit coupling, a narrow gap in r²SCAN+rVV10 of a compound of Sb, Te, Hg or Tl can be too wide as well as too narrow.", "With spin–orbit coupling a gap in r²SCAN+rVV10 is usually too narrow, so it needn't be nearer the real one than the gap without."], "caution": "Some of these results are doubtful; see the notes after them.", "structure": {"cell": {"a": 13.708, "b": 4.458, "c": 16.193}, "sites": [["Ba", "4c", 0.2385, 0.25, 0.1695], ["Y", "4c", 0.059, 0.25, 0.3906], ["Y", "4c", 0.0815, 0.25, 0.9036], ["Te", "4c", 0.0914, 0.25, 0.5765], ["Te", "4c", 0.2956, 0.25, 0.8387], ["Te", "4c", 0.3723, 0.25, 0.5292], ["Te", "4c", 0.4726, 0.25, 0.284]], "relaxed_in": "r²SCAN+rVV10", "starting_structure": "a measured one from the Crystallography Open Database"}, "values": {"host_band_gap_eV": 1.41, "stable_charges": [0, -1], "transition_levels": [{"charges": "0/-1", "above_valence_band_eV": 0.03, "below_conduction_band_eV": 1.38, "kind": "shallow acceptor"}]}, "ground_state": {"method": "r²SCAN+rVV10", "program": "our DFT code", "energy_above_hull_meV_per_atom": 0, "magnetic_order": "none"}, "notes_on_the_results": {"notes": ["VASP then ran HSE06 on two of the defect's structures and on the perfect cell, with the atoms held. Those are the states that were stable in r²SCAN or might become so, and the hybrid hasn't tested any other charge. The valence-band top is the perfect cell's highest level, moved by r²SCAN's step from its k-point to the true top, and the gap of 1.4 eV is HSE06's by our DFT code. These values leave out spin–orbit coupling, which narrows the ground state's gap by 0.20 eV.", "As the Fermi level rises through the gap, the defect's charge goes from 0 to −1. (0/−1) is shallow: no deeper state of its hole was found, and a hydrogen-like model with a calculated band mass of 0.52 free-electron masses binds it by roughly 0.032 eV. No positive state was found to be stable in the gap.", "Counting from the valence-band top, the study from r²SCAN+rVV10's energies, in the same gap, has (0/−1) shallow, about 0.032 eV from the valence-band top by a hydrogen-like model.", "At a charge of −1, it has 8 Te at 3.56 to 3.77 Å and 1 Y at 4.27 Å, where Ba had 8 Te at 3.53 to 3.72 Å and 1 Y at 4.34 Å.", "In HSE06 some of the charge is in a band at a charge of 0, so that state is left out.", "These further numbers aren't settled. A state at a charge of 0 isn't counted, since some of the charge is in a band. If it is counted, then by HSE06's own states, at 0 and −1, (0/−1) lies 0.03 eV inside the valence band. The energy of so spread a hole depends on the cell. At its one k-point, the perfect crystal's highest filled level lies 0.19 eV below the valence-band top, and the hole gains up to 0.04 eV by exchange with itself.", "The remaining notes are on the crystal's structure and ground state.", "The ground state's band edges weren't searched for again with spin–orbit coupling, so its gap with that may be too wide."], "on_the_method": {"known_error": "Only two deep acceptors' levels were checked, which were 0.06 and 0.13 eV deeper than measured."}}, "run_times": {"this_property": ["Our DFT code, r²SCAN single point (28 atoms, 12 k-points): 37 s on 4 vCPUs (AMD EPYC).", "Our DFT code, r²SCAN single point (28 atoms, 60 k-points): 29 s on 16 vCPUs (AMD EPYC).", "Our DFT code, r²SCAN single point with band energies, 2 runs (28 atoms, 12 k-points): 16 s (bands at 7 k-points) and 62 s (bands at 76 k-points) on 16 vCPUs (AMD EPYC).", "Our DFT code, HSE06 single point with band energies (28 atoms, 6 k-points, bands at 2 k-points): 6.2 min on 32 vCPUs (Intel Xeon).", "Our DFT code, r²SCAN single point with band energies (28 atoms, 24 k-points, bands at 4 k-points): 62 s on 4 vCPUs (Intel Xeon Platinum 8259CL).", "Our DFT code, r²SCAN DFPT Γ-point phonons, permittivity and Born charges with their ground state (28 atoms, 24 k-points, further k-points of its own for the field's response): 13 s on one H100 GPU.", "pydefect, finite-size charge corrections, 11 runs: 2 to 4 s each on 4 vCPUs (AMD EPYC), summing to 31 s.", "Its runs, timed or not, include those on the perfect crystal, and the semilocal search for the defect's structures."]}}